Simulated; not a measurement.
{"formula": "SrIrSn2", "space_group": "P2_1/m", "property": "orbital make-up of the electronic states", "method": {"name": "r²SCAN, with Löwdin's projections of the states", "program": "our DFT code", "known_error": "In our tests on 61 crystals, our DFT code and VASP agreed within 0.05 eV on a centre and 1 point on a share nine times in ten, but another choice of orbitals often changes a share by 10 to 60% of itself, and typically moves a centre by 0.1 eV, or by 0.3 for an early metal's d and 0.7 for a metal's p."}, "notes": ["Our DFT code projects the states on free atoms' orbitals, made orthogonal by Löwdin's method, and our own script averages over energy, so counts and shares are approximate.", "A shell's centre is the mean energy of the middle 80% of its filled states, over all its element's atoms, and its marks are the means around their 10% and 90% points. Its count includes its share of the bonds, so a formally empty shell has one too.", "Energies are from the Fermi level, and states are counted down to −12 eV, or −17 for Sn 5s and Sn 5p. A shell may have gaps between its marks, so its centre is a mean and needn't be a level. Weight in a distant band can pull a mark far out, and the centre too.", "Densities of states are of both spins, and are converged to about 5%, except beside narrow peaks and in dips. Those at the Fermi level are averaged over about 0.1 eV, so beside a steep edge they take in its tail.", "The rest of the states lies in shells that aren't named, such as most elements' outer s, or in no orbital, as between the atoms. Most metals' empty p shells aren't projected on, so their neighbours' counts and shares take in part of that weight.", "The empty d shell of Sr is projected on for the shares, and not for the counts.", "The d shell of Sr is wide enough to take in part of the neighbours' states, so its weight at the Fermi level can be too high.", "These states are calculated without spin–orbit coupling, which would split Ir 5d and Sn 5p."], "values": {"filled_shells": {"Ir 5d": {"electrons_per_atom": 8.3, "centre_eV": -2.47, "lower_mark_eV": -4.3, "upper_mark_eV": -1.0}, "Sn 5s": {"electrons_per_atom": 1.5, "centre_eV": -7.68, "lower_mark_eV": -9.6, "upper_mark_eV": -3.2}, "Sn 5p": {"electrons_per_atom": 2.9, "centre_eV": -2.88, "lower_mark_eV": -6.3, "upper_mark_eV": -0.6}}, "states_at_the_fermi_level_per_eV_per_atom": 0.49, "mean_states_per_eV_per_atom_in_ranges_from_the_fermi_level": {"−1.5 to 0 eV": 0.59, "−0.3 to 0 eV": 0.51, "0 to 0.3 eV": 0.47, "0 to 1.5 eV": 0.38}, "shares_at_the_fermi_level_percent": {"Sn 5p": 42, "Ir 5d": 26, "Sr 4d": 22, "Sn 5s": 4, "the rest": 7}, "states_at_the_fermi_level_per_eV_per_atom_of_its_element": {"Sr 4d": 0.42, "Ir 5d": 0.5, "Sn 5s": 0.04, "Sn 5p": 0.41}}, "structure": {"cell": {"a": 4.713, "b": 4.623, "c": 9.781, "beta": 103.5}, "sites": [["Sr", "2e", 0.1169, 0.25, 0.2213], ["Ir", "2e", 0.3178, 0.25, 0.6388], ["Sn", "2e", 0.4412, 0.25, 0.9096], ["Sn", "2e", 0.7512, 0.25, 0.5016]], "relaxed_in": "r²SCAN", "starting_structure": "a calculated one from the Alexandria database"}, "ground_state": {"method": "r²SCAN", "program": "our DFT code", "energy_above_hull_meV_per_atom": 0, "magnetic_order": "none"}, "notes_on_the_results": {"notes": ["Within 1.5 eV of the Fermi level the density of states, per eV and atom and averaged over about 0.1 eV, is highest (0.80) at −1.25 eV. Within 1.5 eV of the Fermi level it is lowest (0.28) at +1.35 eV."]}, "run_times": {"this_property": ["Our DFT code, r²SCAN single point with density of states, 2 runs (8 atoms, 256 k-points, 1,372-point k-mesh for the density of states): 30 to 31 s each on 16 vCPUs (AMD EPYC).", "Of these, the runs added for the analysis of the shells (methods run: r²SCAN) used 8.3 vCPU-minutes.", "Of these, the runs added for the analysis of the Fermi level (methods run: r²SCAN) used 8.0 vCPU-minutes.", "A calculation may also rest on runs that weren't added for it."]}}